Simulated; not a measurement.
{"formula": "HfZrO4", "space_group": "P-4m2", "property": "lattice thermal conductivity", "of": {"temperature_K": 300}, "method": {"name": "the phonons' Boltzmann equation with three-phonon, four-phonon and isotope scattering, and wave-like tunnelling between branches, on forces from r²SCAN", "program": "The DFT code, phono3py 4.13 and FourPhonon 1.3, with our own scripts for the force constants", "known_error": "In our test of r²SCAN near 300 K on 7 crystals with such strongly damped phonons, it was typically a factor of 1.4 from the measured value, and mostly too low."}, "notes": ["The conductivity is the ordered model's. Scattering by disorder is left out, so the disordered alloy's may be several times lower, above all where it mixes unlike masses.", "The conductivity is a mean over directions, for the perfect lattice as it is at 0 K, whether or not that survives to this temperature.", "The force constants were fitted to the forces in 156 randomly displaced supercells, with Born charges found by perturbation theory with r²SCAN.", "The strongest bonds set the cubic forces' share, which says little of a loosely held atom.", "The carriers' medians are weighted by the heat that each mode carries, and that of the free path needn't be the product of the other two. These medians follow whichever modes still carry the heat, so more scattering can raise them.", "Branches are counted from the lowest at each wavevector.", "The phonons' mesh has 2,025 wavevectors, and a listed mode's share of the heat is that of all its equivalent wavevectors together. The modes nearest Γ also stand for the longer waves that the mesh misses, so their shares, and those of the lowest frequencies, depend on the mesh.", "Tunnelling between branches is in the conductivity, and is left out of the shares of the heat and of the medians. Tunnelling isn't calculated again for any figure in grains, with one isotope or without four-phonon scattering.", "The grains' walls are taken to scatter every phonon.", "Wavevectors q are in the reciprocal axes of the conventional cell.", "The values leave out spin–orbit coupling.", "The remaining notes are on the crystal's structure and ground state.", "The gap in r²SCAN is typically 20 to 30% too narrow, by our tests."], "caution": "Some of these results are doubtful; see the notes after them.", "values": {"conductivity_W_per_m_K": 3.5, "conductivity_by_axis_W_per_m_K": {"a": 3.8, "b": 3.8, "c": 3.0}, "isotopically_pure_conductivity_W_per_m_K": 3.5, "conductivity_in_100_nm_grains_W_per_m_K": 3.4, "lattice_thermal_diffusivity_mm2_per_s": 1.3, "isochoric_heat_capacity_MJ_per_m3_K": 2.81, "heat_carriers": {"median_free_path_nm": 1.5, "median_speed_km_per_s": 3.7, "median_lifetime_ps": 0.35, "percent_of_heat_capacity_that_carries_half_the_heat": 14}, "frequency_below_which_heat_is_carried_cm-1": {"50%": 173, "90%": 491}, "percent_of_heat_by_frequency_cm-1": {"0 to 100": 35, "100 to 200": 20, "200 to 300": 13, "300 to 400": 14, "400 to 500": 9, "500 to 600": 7, "over 600": 2}, "percent_of_heat_by_branch": {"1": 7, "2": 21, "3": 11, "4": 5, "5": 6, "6": 6, "7 to 18": 44}, "modes_that_carry_the_most_heat": [{"branch": 3, "at": "q = (1/15, 0, 0)", "equivalent_wavevectors": 4, "frequency_cm-1": 42, "speed_km_per_s": 6.5, "lifetime_ps": 8.8, "percent_of_heat": 2.7}, {"branch": 2, "at": "q = (1/15, 1/15, 1/9)", "equivalent_wavevectors": 8, "frequency_cm-1": 44, "speed_km_per_s": 4.6, "lifetime_ps": 7.9, "percent_of_heat": 2.0}, {"branch": 2, "at": "q = (1/15, 0, 1/9)", "equivalent_wavevectors": 8, "frequency_cm-1": 37, "speed_km_per_s": 4.0, "lifetime_ps": 8.8, "percent_of_heat": 1.9}, {"branch": 2, "at": "q = (2/15, 1/15, 1/9)", "equivalent_wavevectors": 16, "frequency_cm-1": 51, "speed_km_per_s": 4.3, "lifetime_ps": 4.0, "percent_of_heat": 1.5}, {"branch": 2, "at": "q = (1/15, 0, 0)", "equivalent_wavevectors": 4, "frequency_cm-1": 26, "speed_km_per_s": 3.5, "lifetime_ps": 14, "percent_of_heat": 1.2}, {"branch": 3, "at": "q = (1/15, 1/15, 0)", "equivalent_wavevectors": 4, "frequency_cm-1": 64, "speed_km_per_s": 6.7, "lifetime_ps": 4.0, "percent_of_heat": 1.1}, {"branch": 3, "at": "q = (0, 0, 1/9)", "equivalent_wavevectors": 2, "frequency_cm-1": 43, "speed_km_per_s": 6.1, "lifetime_ps": 7.1, "percent_of_heat": 1.1}, {"branch": 2, "at": "q = (2/15, 0, 1/9)", "equivalent_wavevectors": 8, "frequency_cm-1": 49, "speed_km_per_s": 4.7, "lifetime_ps": 4.9, "percent_of_heat": 1.1}], "heat_capacity_weighted_anharmonic_linewidth_percent_of_frequency": 7.1, "cubic_forces_at_classical_thermal_displacements_percent_of_harmonic": 12, "four_phonon_percent_of_heat_carrying_phonons_scattering": 14, "tunnelling_percent_of_conductivity": 16}, "structure": {"cell": {"a": 3.589, "c": 5.215}, "sites": [["Hf", "1a", 0, 0, 0], ["Zr", "1c", 0.5, 0.5, 0.5], ["O", "2g", 0, 0.5, 0.1951], ["O", "2g", 0, 0.5, 0.6979]], "relaxed_in": "r²SCAN", "starting_structure": "an ordered model of a disordered alloy, made by putting other elements into a structure from the Materials Project or the Crystallography Open Database and relaxing it with the learned potential PET-OMat"}, "ground_state": {"method": "r²SCAN", "program": "dft", "energy_above_hull_meV_per_atom": 38, "magnetic_order": "none"}, "notes_on_the_results": {"notes": ["The conductivity would be 17% higher without four-phonon scattering, and 4% lower in the relaxation-time approximation.", "Our own correction for the longest sound waves, which phono3py's mesh samples poorly, gives 4% of the conductivity.", "At 300 K its phonons are strongly damped. Heat then also shifts their frequencies, which is left out, and can change the value by a third or more.", "A separate calculation of its harmonic spectrum, by frozen waves, found no imaginary mode at its own wavevectors."]}, "run_times": {"this_property": ["Drawing of randomly displaced supercells: 1 s on 4 vCPUs (AMD EPYC).", "r²SCAN single point, 160 runs: from 5 s (18 atoms, 12 k-points) to 19 s (30 atoms, 16 k-points) on 4 vCPUs (AMD EPYC), summing to 28 min.", "r²SCAN DFPT permittivity and Born charges with their ground state (6 atoms, 150 k-points, further k-points of its own for the field's response): 7 s on 4 vCPUs (AMD EPYC).", "phono3py and FourPhonon, phonon Boltzmann transport with three-phonon scattering and randomly sampled four-phonon processes, after a fit of force constants to given forces (6 atoms, 2,025 three-phonon q-points): 3.6 min on 16 vCPUs (Intel Xeon).", "Together these used 2.9 vCPU-hours."]}}